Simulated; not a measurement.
{"formula": "Ti6In2O", "space_group": "Fm-3m", "property": "elastic stiffness", "method": {"name": "r²SCAN, from the stresses under strains of about 1% with the atoms relaxed, at 0 K", "program": "dft", "known_error": "In our tests of r²SCAN on semiconductors and insulators without moments, the bulk modulus was typically 6% from the measured one (167 crystals), and the shear modulus 4%, mostly too high (57). The strained cells have tetrahedra with Blöchl's correction."}, "notes": ["The constants are the independent ones, in Voigt's notation.", "The first three moduli are a polycrystal's, as Hill's means of Reuss's and Voigt's bounds, and they give the sound speeds and the Debye temperature. The hydrostatic bulk modulus is a single crystal's, in the limit of zero pressure. The minimum conductivity is Cahill's estimate of what vibrations alone would carry in the same solid fully disordered, at high temperature, and isn't the crystal's.", "An elastically stable crystal can still have unstable vibrations.", "The remaining notes are on the crystal's structure and ground state.", "In an intermetallic compound, boride, carbide or silicide of a transition metal, the gap in r²SCAN can be too wide as well as too narrow."], "caution": "Some of these results are doubtful; see the notes after them.", "structure": {"cell": {"a": 8.329}, "sites": [["Ti", "24e", 0.2599, 0, 0], ["In", "8c", 0.25, 0.25, 0.25], ["O", "4a", 0, 0, 0]], "relaxed_in": "r²SCAN", "starting_structure": "a calculated one from the Alexandria database"}, "values": {"bulk_modulus_GPa": 136, "shear_modulus_GPa": 58.7, "young_modulus_GPa": 154, "poisson_ratio": 0.31, "elastically_stable": true, "elastic_constants_GPa": {"C11": 171, "C12": 118, "C44": 99.6}, "density_g_per_cm3": 6.13, "hydrostatic_bulk_modulus_GPa": 136, "bulk_modulus_bounds_GPa": [136, 136], "shear_modulus_bounds_GPa": [47.2, 70.3], "universal_anisotropy_index": 2.4, "bulk_over_shear_modulus": 2.31, "young_moduli_along_x_y_z_GPa": [74.2, 74.2, 74.2], "linear_compressibilities_along_x_y_z_per_TPa": [2.46, 2.46, 2.46], "longitudinal_sound_speed_km_per_s": 5.91, "transverse_sound_speed_km_per_s": 3.1, "mean_sound_speed_km_per_s": 3.46, "debye_temperature_K": 409, "minimum_lattice_thermal_conductivity_W_per_m_K": 1.1}, "ground_state": {"method": "r²SCAN", "program": "dft", "energy_above_hull_meV_per_atom": 29, "magnetic_order": "none"}, "notes_on_the_results": {"notes": ["The crystal is so anisotropic that its polycrystal's shear modulus, and what follows from that, is only a rough guide.", "The remaining notes are on the crystal's structure and ground state.", "The crystal lies 29 meV per atom above another structure of this formula, one from OQMD in space group C2/m."]}, "run_times": {"this_property": ["r²SCAN relaxation in a fixed cell for the elastic constants, 2 runs (9 atoms, 12×12×12 k-mesh, 4 steps): 15 to 24 s each on 16 vCPUs (AMD EPYC)."]}}